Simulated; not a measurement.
{"series": "Core levels after a step on hydroxylated bixbyite In₂O₃(111), with 3.4 bridging OH per nm²: MMe₃ binds at O–H and loses Me as CH₄", "what_changes": "the central atom M", "about": "These values are gathered from the members' own records, and the series may have further members that aren't given here. A pair of members is compared in the methods that have both. The methods disagree on it if two put it in opposite orders, each by more than any stated margin, and it's otherwise too close to tell if one is within that margin. Signs are counted likewise. A percentage is null where the mean size is within the margin. Agreement between methods doesn't show that they're right.", "quantities": [{"quantity": "C 1s binding energy from the clean face's vacuum level, in eV", "methods_and_checks": ["Plane-wave PAW DFT in VASP 6.6.1, as the difference of total energies with and without a core hole, corrected on a surface for the hole's periodic images. Each functional takes the same structure, which r²SCAN+rVV10 in our DFT code relaxed, mostly from a learned potential's proposal. Each element's binding energies are tied to one measured line, so the functionals' agreement on their size shows little, and it's their changes between members that test them. The runs have a frozen core, and on our test molecules r²SCAN's 2p shifts of Al, Si, P and S were on average 6 to 7% larger than all-electron PySCF's, by up to 0.6 eV, and some metals' were off by as large a share or more. A small shift whose initial- and final-state parts nearly cancel can be off by a larger one. A member with unlike atoms of an element gives the sort that its note names. Unless the quantity names an element, that atom can be of another element from one member to the next, as the one that binds comes first. Outside metals each face has its own zero, its vacuum level, so a change of binding energy between faces includes that of their potentials, and spectra wouldn't show it as it stands. Members can differ in their site and coverage, and their own records have the known errors."], "members": [{"member": "Ga", "note": "1s of C in C2H6Ga, bonded to 3 H and Ga; the mean of 1 at 287.71 and 1 at 288.24 in r²SCAN; its sort is unchecked against measurements", "r²SCAN": 287.98, "HSE06": 287.99, "PBEsol": 288.06}, {"member": "In", "note": "1s of C in C2H6In, bonded to 3 H and In; the mean of 1 at 287.89 and 1 at 288.34 in r²SCAN; its sort is unchecked against measurements", "r²SCAN": 288.12, "HSE06": 288.16, "PBEsol": 288.21}], "agreement": {"margin": 0.1, "all methods": {"on_each_member's_sign": {"agree": 2, "disagree": 0}, "on_each_pair's_order": {"agree": 1, "disagree": 0}}, "HSE06 against r²SCAN": {"on_each_member's_sign": {"agree": 2, "disagree": 0}, "on_each_pair's_order": {"agree": 1, "disagree": 0}, "mean_difference": 0.025, "mean_absolute_difference_as_percent_of_the_mean_size": 0.0, "mean_absolute_difference_in_changes_between_members_as_percent_of_their_mean_size": 21.4}, "PBEsol against r²SCAN": {"on_each_member's_sign": {"agree": 2, "disagree": 0}, "on_each_pair's_order": {"agree": 1, "disagree": 0}, "mean_difference": 0.085, "mean_absolute_difference_as_percent_of_the_mean_size": 0.0, "mean_absolute_difference_in_changes_between_members_as_percent_of_their_mean_size": 7.1}}}, {"quantity": "shift from the substrate's own line, of a surface atom that the species has changed, in eV", "methods_and_checks": ["Plane-wave PAW DFT in VASP 6.6.1, as the difference of total energies with and without a core hole, corrected on a surface for the hole's periodic images. Each functional takes the same structure, which r²SCAN+rVV10 in our DFT code relaxed, mostly from a learned potential's proposal. Each element's binding energies are tied to one measured line, so the functionals' agreement on their size shows little, and it's their changes between members that test them. The runs have a frozen core, and on our test molecules r²SCAN's 2p shifts of Al, Si, P and S were on average 6 to 7% larger than all-electron PySCF's, by up to 0.6 eV, and some metals' were off by as large a share or more. A small shift whose initial- and final-state parts nearly cancel can be off by a larger one. A member with unlike atoms of an element gives the sort that its note names. Unless the quantity names an element, that atom can be of another element from one member to the next, as the one that binds comes first. Outside metals each face has its own zero, its vacuum level, so a change of binding energy between faces includes that of their potentials, and spectra wouldn't show it as it stands. Members can differ in their site and coverage, and their own records have the known errors."], "members": [{"member": "Ga", "note": "1s of surface O bonded to 3 In, and to Ga of the species; its sort is unchecked against measurements", "r²SCAN": 0.32, "HSE06": 0.32, "PBEsol": 0.31}, {"member": "In", "note": "1s of surface O bonded to 3 In, and to In of the species; its sort is unchecked against measurements", "r²SCAN": 0.13, "HSE06": 0.13, "PBEsol": 0.14}], "agreement": {"margin": 0.1, "all methods": {"on_each_member's_sign": {"agree": 2, "disagree": 0}, "on_each_pair's_order": {"agree": 1, "disagree": 0}}, "HSE06 against r²SCAN": {"on_each_member's_sign": {"agree": 2, "disagree": 0}, "on_each_pair's_order": {"agree": 1, "disagree": 0}, "mean_difference": 0.0, "mean_absolute_difference_as_percent_of_the_mean_size": 0.0, "mean_absolute_difference_in_changes_between_members_as_percent_of_their_mean_size": 0.0}, "PBEsol against r²SCAN": {"on_each_member's_sign": {"agree": 2, "disagree": 0}, "on_each_pair's_order": {"agree": 1, "disagree": 0}, "mean_difference": 0.0, "mean_absolute_difference_as_percent_of_the_mean_size": 4.4, "mean_absolute_difference_in_changes_between_members_as_percent_of_their_mean_size": 10.5}}}]}